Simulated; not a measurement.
{"formula": "ScTi2AlN", "space_group": "P4/mmm", "property": "electric field gradients and quadrupole couplings", "method": {"name": "r²SCAN", "program": "dft", "known_error": "In our tests on 74 crystals, 83 quadrupole couplings of various elements lay typically 10% from the measured ones, and within 25% four times in five, though small ones can be far off."}, "notes": ["The gradients are for atoms at rest. Vzz is the tensor's principal value of largest size. A coupling is the size of eQVzz/h, for the isotope's tabulated quadrupole moment Q (Stone, IAEA, INDC(NDS)-0833, 2021)."], "caution": "Some of these results are doubtful; see the notes after them.", "values": {"sites": {"Sc": {"Vzz_1e21_V_per_m2": -5.98, "asymmetry": 0.0, "isotope": "45Sc", "quadrupole_coupling_size_MHz": 31.8, "highest_NQR_line_MHz": 6.82}, "Ti": {"Vzz_1e21_V_per_m2": -9.74, "asymmetry": 0.36, "isotope": "49Ti", "quadrupole_coupling_size_MHz": 58.1, "highest_NQR_line_MHz": 12.3}, "Al": {"Vzz_1e21_V_per_m2": 0.32, "asymmetry": 0.0, "Vzz_axis": "along c", "isotope": "27Al", "quadrupole_coupling_size_MHz": 1.13, "highest_NQR_line_MHz": 0.34}, "N": {"Vzz_1e21_V_per_m2": 0.7, "asymmetry": 0.0, "isotope": "14N", "quadrupole_coupling_size_MHz": 0.344, "highest_NQR_line_MHz": 0.258}}}, "structure": {"cell": {"a": 4.135, "c": 4.347}, "sites": [["Sc", "1a", 0, 0, 0], ["Ti", "2e", 0, 0.5, 0.5], ["Al", "1c", 0.5, 0.5, 0], ["N", "1b", 0, 0, 0.5]], "relaxed_in": "r²SCAN", "starting_structure": "a calculated one from the Alexandria database"}, "ground_state": {"method": "r²SCAN", "program": "dft", "energy_above_hull_meV_per_atom": 72, "magnetic_order": "none"}, "notes_on_the_results": {"notes": ["By Löwdin's projections, Al's p orbital along the axis of Vzz holds 0.92 electrons, and the two across it 0.93 each on average. These counts move charge from anions to cations, so they compare only between sites with like neighbours, and to about 0.03 electron. In our tests an imbalance of under 0.2 electron followed the gradient poorly.", "At Sc, Ti and N, a coarser mesh of k-points may change the gradient by up to a quarter, or by 0.04 × 10²¹ V/m² where it is small."]}, "run_times": {"this_property": ["r²SCAN single point with electric field gradients, 2 runs (5 atoms): 12 s (2,420 k-points) and 20 s (5,096 k-points) on 4 vCPUs (AMD EPYC).", "r²SCAN single point (5 atoms, 1,134 k-points): 9 s on 4 vCPUs (AMD EPYC).", "Together these used 2.7 vCPU-minutes."]}}